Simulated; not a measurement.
{"formula": "Ca2MgMnSe4", "space_group": "P2/m", "property": "band gap and magnetic moments under pressure", "method": {"name": "r²SCAN, from cells of slightly less and more volume with the shape and atoms relaxed, at 0 K", "program": "dft", "known_error": "In our tests of r²SCAN on nine mostly stiff crystals without moments, the gap's dE/d ln V was on average 1.0 eV from the measured one and its dE/dP 7 meV per GPa, though a soft crystal's error per GPa can be many times that, and those tests say nothing of a magnet's slopes."}, "notes": ["The remaining notes are on the crystal's structure and ground state.", "r²SCAN can choose the wrong magnetic order, or give one to a crystal that really has none."], "caution": "The crystal's structure or ground state is in some doubt; see the notes after the results.", "structure": {"cell": {"a": 6.968, "b": 4.032, "c": 6.986, "beta": 109.55}, "sites": [["Ca", "1a", 0, 0, 0], ["Ca", "1f", 0, 0.5, 0.5], ["Mg", "1e", 0.5, 0.5, 0], ["Mn", "1g", 0.5, 0, 0.5], ["Se", "2m", 0.2706, 0, 0.7565], ["Se", "2n", 0.2716, 0.5, 0.2579]], "relaxed_in": "r²SCAN", "starting_structure": "a calculated one from the Alexandria database"}, "values": {"gap_slope_with_pressure_meV_per_GPa": -52.5, "gap_slope_with_log_volume_eV": 3.15, "least_direct_gap_slope_with_log_volume_eV": 3.0, "log_moment_slope_with_log_volume": 0.04, "hydrostatic_bulk_modulus_GPa": 59.9}, "ground_state": {"method": "r²SCAN", "program": "dft", "energy_above_hull_meV_per_atom": 43, "band_gap_eV": 2.02, "magnetic_order": "antiferromagnetic"}, "notes_on_the_results": {"notes": ["With 2% less and more volume (steps of 0.02 in ln V), and the shape and atoms relaxed, in the same magnetic order, the pressure changes by +1.25 and −1.15 GPa, which is a bulk modulus of 59.9 GPa. Each 1% of volume changes a by 0.33%, b by 0.34% and c by 0.33%, and the angles too.", "The r²SCAN gap changes by −65 meV when squeezed and by +61 meV when stretched, so dE/d ln V is 3.15 eV and dE/dP is −52.5 meV per GPa.", "The least direct gap changes by −62 meV when squeezed and by +58 meV when stretched, so its dE/d ln V is 3.00 eV and its dE/dP is −50.0 meV per GPa.", "The integral of the spin density's size, which is 0.62 μB per atom, changes by −0.08% when squeezed and by +0.08% when stretched, so d ln m/d ln V is 0.04.", "The remaining notes are on the crystal's structure and ground state.", "Without a U, the gap in r²SCAN of a compound with moments on an open d shell can be several times too narrow."]}, "run_times": {"this_property": ["r²SCAN relaxation in a fixed cell, 7 runs (16 atoms, 120 k-points, spin-polarised): from 17 s (2 steps) to 33 s (3 steps) on 16 vCPUs (AMD EPYC), summing to 2.9 min.", "r²SCAN single point with band energies, 3 runs (16 atoms, 120 k-points, bands at 46 k-points, spin-polarised): 30 to 38 s each on 16 vCPUs (AMD EPYC), summing to 1.7 min.", "Together these used 74 vCPU-minutes."]}}